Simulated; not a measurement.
{"formula": "GaTaO4", "space_group": "Pnc2", "property": "elastic stiffness", "method": {"name": "r²SCAN, from the stresses under strains of about 1% with the atoms relaxed, at 0 K", "program": "dft", "known_error": "In our tests of r²SCAN on semiconductors and insulators without moments, the bulk modulus was typically 6% from the measured one (167 crystals), and the shear modulus 4%, mostly too high (57)."}, "notes": ["The constants are the independent ones, in Voigt's notation, with x along a and y in the plane of a and b.", "The first three moduli are a polycrystal's, as Hill's means of Reuss's and Voigt's bounds, and they give the sound speeds and the Debye temperature. The hydrostatic bulk modulus is a single crystal's, in the limit of zero pressure. The minimum conductivity is Cahill's estimate of what vibrations alone would carry in the same solid fully disordered, at high temperature, and isn't the crystal's.", "An elastically stable crystal can still have unstable vibrations.", "The values leave out spin–orbit coupling.", "The remaining notes are on the crystal's structure and ground state.", "In a wide-gap oxide of Ti, V, Nb, Ta, Mo or W, the gap in r²SCAN is typically 0 to 15% below the measured edge of absorption, by our tests."], "caution": "The crystal's structure or ground state is in some doubt; see the notes after the results.", "values": {"bulk_modulus_GPa": 215, "shear_modulus_GPa": 85.2, "young_modulus_GPa": 226, "poisson_ratio": 0.32, "elastically_stable": true, "elastic_constants_GPa": {"C11": 361, "C12": 168, "C13": 118, "C22": 355, "C23": 176, "C33": 307, "C44": 73.4, "C55": 66.6, "C66": 110}, "density_g_per_cm3": 8.19, "hydrostatic_bulk_modulus_GPa": 213, "bulk_modulus_bounds_GPa": [213, 217], "shear_modulus_bounds_GPa": [83.1, 87.3], "universal_anisotropy_index": 0.27, "bulk_over_shear_modulus": 2.52, "young_moduli_along_x_y_z_GPa": [276, 222, 215], "linear_compressibilities_along_x_y_z_per_TPa": [1.62, 1.04, 2.04], "longitudinal_sound_speed_km_per_s": 6.33, "transverse_sound_speed_km_per_s": 3.23, "mean_sound_speed_km_per_s": 3.61, "debye_temperature_K": 489, "minimum_lattice_thermal_conductivity_W_per_m_K": 1.5}, "structure": {"cell": {"a": 4.935, "b": 4.637, "c": 5.575}, "sites": [["Ga", "2a", 0, 0, 0], ["Ta", "2b", 0.5, 0, 0.3548], ["O", "4c", 0.1776, 0.2294, 0.2796], ["O", "4c", 0.3289, 0.7246, 0.5561]], "relaxed_in": "r²SCAN", "starting_structure": "a calculated one from the Materials Project"}, "ground_state": {"method": "r²SCAN", "program": "dft", "energy_above_hull_meV_per_atom": 27, "magnetic_order": "none"}, "notes_on_the_results": {"notes": ["The remaining notes are on the crystal's structure and ground state.", "The crystal lies 27 meV per atom above another structure of this formula, one built by analogy with a form of InTaO₄, in space group P2/c."]}, "run_times": {"this_property": ["r²SCAN relaxation in a fixed cell for the elastic constants, 5 runs (12 atoms, 150 k-points): from 10 s (5 steps) to 16 s (6 steps) on 16 vCPUs (AMD EPYC), summing to 68 s.", "r²SCAN relaxation in a fixed cell for the elastic constants, 2 runs (12 atoms, 150 k-points): 10 s (1 step) and 25 s (5 steps) on 4 vCPUs.", "Together these used 20 vCPU-minutes."]}}